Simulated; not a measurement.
{"formula": "Nb2IrS6", "space_group": "C2/m", "property": "Bader charges", "method": {"name": "r²SCAN+rVV10, with Bader's analysis of the density", "program": "our DFT code", "known_error": "In our tests on over 100 crystals, our DFT code's and VASP's mean charges of an element differed by 0.01 e in the median, and by about 0.3 e at most, in perchlorates, where our DFT code's match a calculation with all the electrons."}, "notes": ["Sites are numbered by element in the order of the structure's list, and are given only where an element's atoms differ by 0.05 e or more.", "A Bader charge is not an oxidation state: in a salt it's usually smaller, and in an alloy it also counts how the atoms share the space.", "Our own script averages the atoms' charges, and gives any maximum of the density on a bond between two like atoms of a non-metal or metalloid to those atoms.", "Electrons between the atoms, as in an electride, count as an atom's unless the density has a maximum there.", "The values leave out spin–orbit coupling."], "structure": {"cell": {"a": 12.264, "b": 3.412, "c": 9.659, "beta": 119.34}, "sites": [["Ir", "2a", 0, 0, 0], ["Nb", "4i", 0.3468, 0, 0.6946], ["S", "4i", -0.0076, 0, 0.2467], ["S", "4i", 0.3225, 0, 0.4139], ["S", "4i", 0.3446, 0, 0.9382]], "relaxed_in": "r²SCAN+rVV10", "starting_structure": "a calculated one from the Alexandria database"}, "values": {"mean_charges_e": {"Ir": 0.42, "Nb": 1.93, "S": -0.71}, "charges_of_unlike_sites_e": {"S1": -0.68, "S2": -0.93, "S3": -0.52}, "mean_basin_volumes_Å3": {"Ir": 15.2, "Nb": 11.8, "S": 22.9}}, "ground_state": {"method": "r²SCAN+rVV10", "program": "our DFT code", "energy_above_hull_meV_per_atom": 71, "magnetic_order": "none"}, "run_times": {"this_property": ["Our DFT code, r²SCAN+rVV10 single point with Bader charges (9 atoms, 480 k-points): 12 s on 16 vCPUs (AMD EPYC)."]}}